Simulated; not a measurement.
{"film": "amorphous In₂O₃", "defect": "one H in an oxygen vacancy", "method": "Plane-wave PAW DFT in VASP 6.6.1, with the potentials In_d, Ga_d_GW, Zn, O and H, at 450 eV, in a periodic amorphous cell of about 72 metal atoms, made self-consistent at the one k-point (¼, ¼, ¼). Each run begins with a rough one in PBEsol, which in a charged cell gives a BRMIX warning, as it starts from neutral atoms. Every run is a single point at a structure that r²SCAN relaxed in our DFT code, in a cell that a learned potential had quenched. A defect's structure is a minimum from a search about one site. It needn't be the lowest there, nor its charge the stable one. The cell has one defect for about 100 O, and a uniform background cancels any charge. Its O are matched to the perfect film's by the least movement, which also names any vacant site, and a distance from the defect is from the nearest of that site and its H. r²SCAN and LAK are meta-GGAs, and HSE06 is a screened hybrid. A shift is a core electron's binding energy, as XPS sees it, less its element's mean in the perfect cell. An initial-state shift has no hole, and is that of the depth of r²SCAN's 1s level, for the metals too. A shift with the hole comes from the cost in total energy of taking an electron from one atom's O 1s, In 3d, Ga 2p or Zn 2p shell and out of the cell, while the valence electrons relax, without spin, and the atoms and the other core electrons are held. That cost less the 1s level's depth is set against its mean over eight O, or two atoms of that metal, drawn at random from the perfect cell, and the difference is added to the initial-state shift. A defect's cell is aligned with the perfect one on the levels of the half of the atoms that lie furthest from the defect. The atoms described are any hydroxyl's O, the nearest metal to any H on metal and, where electrons are trapped, the nearby metal or pair of metals whose spheres gain most s electrons in r²SCAN. Beside an H, those must also match the metals that hold the electrons in our DFT code. If that leaves no O or no metal, the most changed one is added, which is that within 4 Å whose 1s level the defect moves most, up or down. In, Ga and Zn count as bonded to O within 2.65, 2.35 and 2.5 Å, and to H within 2.45, 2.2 and 2.25, and H to O within 1.3.", "film's_making": "The film is modelled by 7 cubic, periodic and stoichiometric cells of 180 atoms, with no surface and no hydrogen of their own. A learned potential cooled each from a melt, at 30 K/ps from 1,900 to 700 K, at no pressure. Most compositions were cooled more slowly, but those like this one then tend to crystallise. 5 more of this film's cells were dropped for beginning to crystallise. r²SCAN relaxed the cells to zero pressure, though a cube keeps a shear stress of about 1 GPa, and aged them: it put a vacancy (neutral, and +2) or a proton at each O, or a hydride beside each metal atom, relaxed, undid that and relaxed again, and kept any form that was over 0.04 eV lower with no O–O or metal–metal bond. A wider search can still find lower ones. A sputtered or ALD film isn't made so, and its structure may differ.", "known_errors": "An initial-state shift can have the wrong sign beside a defect: in our first 450 or so defects, r²SCAN's hole added 0.4 to 1.0 eV at a hydroxyl, and took 0.3 to 1.0 eV from a metal with trapped electrons, 0.2 ± 0.1 from a hydride's metal and 0.1 ± 0.2 from an O beside a vacancy. Beside a charged defect that was alone, with no free carriers, the shifts would be roughly 0.2 eV higher for each positive charge and lower for each negative one, which can be 100% of them, and that isn't added. The few drawn atoms leave the zero of the shifts with a hole unsure by about 0.04 eV, or 8% of a shift of 0.5 eV. In five defects' cells, a cutoff of 600 eV or four k-points moved r²SCAN's shifts by at most 0.01 eV, or 2% of their mean size. Between gases, such shifts were within about 5% of those of PySCF with all electrons, though each metal had only two or three gases. No larger cell was tried, and no second code has repeated a film.", "lab_check": "Against hydroxyls' measured O 1s shifts in eight crystalline hydroxides and oxyhydroxides, r²SCAN's were 14% (0.16 eV) off on average, mostly too small, which passes our bar of 25%. LAK's and HSE06's were 12% off. In amorphous InGaZnO₄, ZnGa₂O₄ and ZnAl₂O₄, seven separations of O 1s from a metal's line, less the same in that metal's own oxide, were 92% (0.23 eV) off in r²SCAN, which misses that bar, though the sources themselves scatter by 0.1 to 0.3 eV. The shifts of metal–metal bonds in GaSe and InSe had the right sign and were 33% too small, but are too few for a test. No shift at a vacancy or a hydride was checked.", "series": "XPS shifts: single H atoms in oxygen vacancies in amorphous In₂O₃", "cell": {"name": "cell 5, site 125", "atoms_with_no_defect": "In72 O108", "side_Å": 13.43, "film's_density_g/cm³": 6.77}, "charge": "−1", "hydrogen_is": "H on metal", "metals_about_the_vacant_site_in_the_perfect_film": "In4", "atoms_within_4_Å_of_the_defect_or_described_below,_by_their_numbers_in_this_cell,_xyz_in_Å": "the vacant site: 0.26 0.63 -0.53; H 179: 0.00 0.00 0.00; In 0: -1.57 -0.89 -0.38; In 61: 2.00 0.80 -1.37; In 10: -0.32 0.76 1.84; In 39: -0.48 2.57 -1.31; O 155: -2.09 1.15 -1.28; O 157: 0.80 -0.89 2.24; O 142: -0.48 2.65 0.98; O 149: 2.58 1.63 0.45; O 105: -0.52 -2.73 -0.05; O 129: -2.29 -0.35 1.69; O 146: 2.67 -1.25 -0.36; O 77: 1.62 -1.02 -2.67; In 27: 1.11 -2.60 -1.36; O 104: -1.39 -1.16 -2.69; In 30: 1.66 3.25 1.32; In 59: 2.73 -1.55 1.73; O 90: 0.98 4.19 -0.68; O 131: -3.59 -1.15 -0.80; O 168: 1.24 2.05 3.11; In 52: 0.35 -0.76 -4.24; O 139: 3.37 1.11 -2.96", "about_this_form": ["In r²SCAN this form's highest filled level lies over the conduction edge or within 0.3 eV of it, so in a larger cell the band may take its electrons.", "Its H is bonded as at charge +1, and metals nearby trap the two further electrons. Except in Ga-rich films with no In, such forms nearly always lie over their site's form at +1 in HSE06, even with the Fermi level at the conduction edge.", "The film doesn't go back once this defect is undone, so its changes include a lasting rearrangement."], "atoms": [{"line": "O 1s of atom 146", "is": "the most changed O within 4 Å", "neighbours_(and_how_many_O_each_metal_has)": "In at 2.11 Å (6 O), In at 2.21 Å (5 O), In at 2.29 Å (5 O), In at 2.38 Å (4 O)", "from_the_defect_Å": 2.97, "in_the_perfect_film": "In at 2.14 Å (6 O), In at 2.17 Å (5 O), In at 2.21 Å (6 O), In at 2.29 Å (5 O)", "moved_from_there_Å": 0.31, "initial-state_shift_in_r²SCAN_eV": -0.08, "of_which_the_change_from_the_perfect_film_eV": -0.22, "shift_with_the_hole_eV": {"r²SCAN": -0.25, "LAK": -0.27, "HSE06": -0.28}}, {"line": "In 3d of atom 0", "is": "the nearest metal to an H on metal", "neighbours": "O at 2.08, 2.14, 2.26, 2.29 and 2.32 Å; H at 1.85 Å; nearest metal In at 3.04 Å", "from_the_defect_Å": 1.85, "in_the_perfect_film": "O at 2.14, 2.14, 2.17, 2.21, 2.22 and 2.32 Å; nearest metal In at 3.00 Å", "moved_from_there_Å": 0.25, "initial-state_shift_in_r²SCAN_eV": -0.07, "of_which_the_change_from_the_perfect_film_eV": 0.31, "shift_with_the_hole_eV": {"r²SCAN": -0.26, "LAK": -0.3, "HSE06": -0.32}}, {"line": "In 3d of atom 61", "is": "a metal with a share of the trapped electrons", "neighbours": "O at 2.09, 2.12, 2.27 and 2.38 Å; nearest metal In at 3.05 Å", "from_the_defect_Å": 1.94, "in_the_perfect_film": "O at 2.05, 2.11, 2.15, 2.17 and 2.26 Å; nearest metal In at 3.25 Å", "moved_from_there_Å": 0.53, "s_electrons_gained_in_r²SCAN": 0.11, "initial-state_shift_in_r²SCAN_eV": 0.11, "of_which_the_change_from_the_perfect_film_eV": 0.22, "shift_with_the_hole_eV": {"r²SCAN": -0.73, "LAK": -0.81, "HSE06": -0.84}}, {"line": "In 3d of atom 39", "is": "a metal with a share of the trapped electrons", "neighbours": "O at 2.15, 2.23, 2.26, 2.29 and 2.33 Å; nearest metal In at 3.05 Å", "from_the_defect_Å": 2.22, "in_the_perfect_film": "O at 2.11, 2.20, 2.20, 2.23, 2.25 and 2.35 Å; nearest metal In at 3.20 Å", "moved_from_there_Å": 0.2, "s_electrons_gained_in_r²SCAN": 0.09, "initial-state_shift_in_r²SCAN_eV": 0.11, "of_which_the_change_from_the_perfect_film_eV": 0.02, "shift_with_the_hole_eV": {"r²SCAN": -0.66, "LAK": -0.73, "HSE06": -0.78}}], "other_atoms_within_4_Å": {"columns": "the atom (and its neighbours), its distance from the defect in Å, its initial-state shift in r²SCAN, and the change in that from the perfect film, in eV", "rows": ["In 10 (5 O and 1 H, was 6 O) 2.02 0.01 0.25", "O 155 (In4) 2.52 -0.32 0.19", "O 157 (In3) 2.54 -0.27 -0.01", "O 142 (In4) 2.63 0.00 0.16", "O 149 (In3) 2.71 -0.40 0.07", "O 105 (In4) 2.78 0.00 0.04", "O 129 (In4, was In3) 2.87 -0.39 0.21", "O 77 (In4) 3.03 0.31 0.04", "In 27 (5 O) 3.13 0.19 0.00", "O 104 (In4) 3.24 -0.07 -0.01", "In 30 (6 O) 3.50 -0.01 -0.03", "In 59 (6 O) 3.59 0.01 0.20", "O 90 (In4) 3.63 -0.16 -0.22", "O 131 (In4) 3.85 -0.47 0.21", "O 168 (In4) 3.92 -0.14 0.02", "In 52 (5 O) 3.96 -0.23 0.01", "O 139 (In3) 3.98 -0.25 -0.03"]}, "initial-state_shifts_in_r²SCAN_of_the_cell's_107_O": {"mean_change_from_the_perfect_film_of_the_13_within_4_Å_eV": 0.03, "greatest_eV": {"here": 0.71, "at_the_same_sites_in_the_perfect_film": 0.71}, "number_over_+0.8_eV": {"here": 0, "at_the_same_sites_in_the_perfect_film": 0}}, "rough_addition_to_the_shifts_beside_the_defect_if_it_were_alone,_with_no_background_or_free_carriers,_as_a_point_charge_in_the_film's_calculated_static_permittivity_eV": -0.16, "mean_seconds_for_one_hole_on_16_vCPUs,_with_the_last_two_starting_from_r²SCAN's_orbitals": {"the start in PBEsol": 254, "r²SCAN": 385, "LAK": 560, "HSE06": 2306}, "run_times": ["r²SCAN ground state, with core levels and field gradients, in VASP, 2 runs (180 atoms): 649 to 911 s each on 16 vCPUs (AMD EPYC, Intel Xeon).", "single points with a core hole in r²SCAN, then LAK, then HSE06, in VASP, 4 runs (180 atoms): 3,035 to 3,887 s each on 16 vCPUs (AMD EPYC, Intel Xeon).", "LAK ground state, with core levels and field gradients, in VASP (180 atoms): 706 s on 16 vCPUs (Intel Xeon).", "HSE06 ground state, with core levels and field gradients, in VASP (180 atoms): 2,756 s on 16 vCPUs (AMD EPYC)."]}